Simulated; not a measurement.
{"title": "Infrared bands before and after a step. Later ligand exchange, on amorphous SiO₂ with 4.1 OH per nm²: first Hf(OMe)₄ monomer binds at O–H and loses OMe as MeOH; and in this step the grafted group loses OMe as MeOH to another O–H", "sort": "later ligand exchange", "process": "Steps of this sort occur in a precursor's half-cycle of atomic layer deposition. These molecules and this surface are one of many combinations that were calculated for comparison, and need not be a working process.", "equation": "O–H* + O–Hf(OMe)₃* → (O)₂Hf(OMe)₂* + MeOH", "notation": "A star marks what is bound to the surface. The atoms before a grafted atom count the surface's hydrogens that its ligands have taken, and it may be bonded to more. OMe is methoxo.", "surface": "amorphous SiO₂ with 4.1 OH per nm², carrying the product of O–H* + Hf(OMe)₄ → O–Hf(OMe)₃* + MeOH. Its Hf atom is bonded to one O and two OH of the face's own", "molecules": ["Hf(OMe)₄, tetramethoxohafnium", "MeOH, methanol"], "series": [{"series": "on several surfaces: first Hf(OMe)₄ monomer binds at X–H and loses OMe as MeOH; and in this step the grafted group loses OMe as MeOH to another X–H", "what_changes": "the surface", "here": "amorphous SiO₂ with 4.1 OH per nm²"}, {"series": "on amorphous SiO₂ with 4.1 OH per nm²: first M(OMe)₄ binds at O–H and loses OMe as MeOH; and in this step the grafted group loses OMe as MeOH to another O–H", "what_changes": "the central atom M", "here": "Hf"}, {"series": "on amorphous SiO₂ with 4.1 OH per nm²: first HfL₄ binds at O–H and loses L as HL; and in this step the grafted group loses L as HL to another O–H", "what_changes": "the ligand L", "here": "OMe"}], "method": {"structures": "The slab was cut from a glass that the learned potential PET-MAD-S 1.6 quenched from the melt, and that r²SCAN+rVV10 relaxed to zero stress. Its lower part is held, and the cut bonds there are capped with H or OH. That potential chose which silanols to condense, and annealed the top, and r²SCAN+rVV10 then chose among several forms. This is one patch of 1.5 nm² of one glass, whose sites differ from each other and from other patches'. It has strained small rings, and hollows about 5 Å deep. The first exchange was kept to silanols with another Si's within 3.2 Å, so that a second is in reach. A learned potential (or in a few steps a rule) proposed the step's product, and r²SCAN+rVV10 in our DFT code relaxed it and the surface before the step. Lower forms may exist. The periodic cell is 12.05 by 12.04 Å at 91°, with about 10 Å of vacuum along z. For this record each method relaxed all but the 34 held atoms again, in that same cell, by our quasi-Newton optimiser on VASP's forces, to 0.015 eV/Å unless a doubt says otherwise.", "dft": "Plane-wave PAW DFT in VASP 6.6.1, with a cutoff of 520 eV, the Γ point alone, Gaussian smearing of 0.01 eV, a dipole correction, and no spin unless a note says so. A value is r²SCAN+rVV10's unless it names another method.", "vibrations": "Each method's force constants are from central differences of its forces, at ±0.03 Å, or ±0.015 Å for an H on C, N, O, F or another H. Only the atoms whose positions are listed move: the added and the reacting groups, some other groups whose bond to H the step stretches, shortens or turns, and some of the atoms that hold them. The others are held in place, and atoms that a translation of the slab relates share their constants.", "bands": "A band gathers nearby modes with one assignment, and gives their summed intensity and their mean wavenumber, weighted by the intensities of r²SCAN+rVV10's modes. Another method's modes, and those with every moving H replaced by D, are matched by overlap, and left out where that is poor. Modes under 300 cm⁻¹ aren't given, nor the slab's own, nor most that are dark because like groups move out of phase. A band's coupling is the kinetic energy that the held neighbours would have as free masses, as a share of its own. It's stated from 4%, where the band is less sure, and the band is left out from 8%, or from 30% for a ligand's own motion. Some that are given still lie among the slab's own phonons, and would mix with them.", "assignments": "Our code makes the assignments, by each bond's share of the potential energy and the bends' kinetic energies. Shares are rough for bends, and for bonds in a ring or a bridge, so a name with a share under half is unsure too. “On” lists a group's bonded neighbours, and a dash says nothing of a bond's order. Symmetric and antisymmetric compare a bridge's bonds to like atoms, and otherwise the like bonds of the atom that is named first. A skeletal bend changes the directions of the named atom's bonds to heavy atoms. Its share is scaled down above 1100 cm⁻¹, where such motion is mostly recoil. A group is called hydrogen-bonded if its H points towards a C, N, O or F within 2.2 Å, and weakly so within 2.6 Å. Those limits are 2.3 and 2.9 Å for a heavier chalcogen or halogen, and 1.8 and 2.05 Å for a hydride. A force constant is the Cartesian one between the bond's two atoms, along the bond, and not a valence one.", "intensities": "An intensity is the usual double-harmonic one, per mole of cells, for only the named directions of the field. The normal one is from the slope of the whole cell's dipole, so it includes the slab's screening, and is that for a field in the vacuum. That slope is found from the forces in fields of ±0.1 V/Å in PBEsol, and otherwise from the displacements. The in-plane one sums both directions, from PBEsol's Born charges by perturbation theory, with no dipole correction. These are rough on so few k-points, and what their sum misses zero by is taken off the slab's own heavy atoms. ", "anharmonicity": "“With anharmonicity” is an estimate for stretches of H, which takes each bond as a Morse oscillator whose exponent is from DFT's forces at ±0.06 Å, with one exponent for all of a carbon's H. It's rough for hydrogen-bonded groups."}, "known_errors": ["Against 27 measured bands of groups on oxides and nitrides, mostly as powders or films, r²SCAN+rVV10's wavenumbers (with anharmonicity for stretches of H, and otherwise harmonic) are a median 1.5% off, or 27 cm⁻¹, with 11 too high. 25 are within 6%, and the worst is 9% off. Of 24 differences of 20 cm⁻¹ or more between like bands, 19 have the right sign, and their median error is 60%. 2 more measured bands couldn't be matched with a calculated one. 1 hadn't finished, and couldn't turn the verdict. That missed our marks, which were a median of 2.5%, nine in ten within 6%, four signs in five, and differences to 50%.", "Intensities weren't checked on surfaces. In 21 measured bands of 8 small gases, r²SCAN+rVV10's are a median 18% off, and lie between 0.7 and 1.6 times the measured ones, which are themselves unsure by 10 to 20%.", "On 10 structures, letting one more shell of atoms move moved the bands above 1200 cm⁻¹ by a median of under 0.1% (at most 0.9%), and moved or split the lower ones by a median 0.7% (at most 7.4%). The former's intensities of over 10 km/mol changed by a median of under 1% (at most 87%).", "On 10 structures, a cutoff of 800 eV with finer grids (or on a metal a finer k-mesh and semicore shells) moved the bands above 1200 cm⁻¹ by a median 0.4% (at most 0.9%), and moved or split the lower ones by a median 0.2% (at most 2.1%). The former's intensities of over 10 km/mol changed by a median 3% (at most 25%).", "Wavenumbers are unscaled, and are for this one structure at rest, with its periodic images moving in phase. Overtones, Fermi resonances, line widths, temperature, other conformers and sites, and coupling to groups that are held are all left out."], "before_the_step": {"moving_atoms": "HfSi₃C₃H₁₁O₆", "modes_given": "35 of 72", "bands": [{"assignment": "O–H stretch of OH on Hf and Si", "at": "O99", "modes": 1, "harmonic_per_cm": {"r²SCAN+rVV10": 3771, "rev-vdW-DF2": 3647, "PBEsol": 3662}, "with_anharmonicity_per_cm": 3583, "harmonic_with_D_per_cm": 2746, "bond_Å": {"r²SCAN+rVV10": 0.964, "rev-vdW-DF2": 0.975, "PBEsol": 0.975}, "force_constant_eV_per_Å2": 48.5}, {"assignment": "O–H stretch of hydrogen-bonded OH on Si", "at": "O97", "modes": 1, "harmonic_per_cm": {"r²SCAN+rVV10": 3291, "rev-vdW-DF2": 3121, "PBEsol": 2924}, "with_anharmonicity_per_cm": 3030, "harmonic_with_D_per_cm": 2400, "bond_Å": {"r²SCAN+rVV10": 0.987, "rev-vdW-DF2": 1.001, "PBEsol": 1.016}, "force_constant_eV_per_Å2": 37.5, "hydrogen_bond": "1.67 Å from H to O"}, {"assignment": "antisymmetric C–H stretch of CH₃ on O", "at": "C102 C107 C112", "modes": 6, "harmonic_per_cm": {"r²SCAN+rVV10": 3056, "rev-vdW-DF2": 2970, "PBEsol": 2981}, "range_per_cm": [3047, 3066], "with_anharmonicity_per_cm": 2923, "harmonic_with_D_per_cm": 2267, "normal_intensity_km_per_mol": {"r²SCAN+rVV10": 28, "rev-vdW-DF2": 24, "PBEsol": 22}, "in_plane_intensity_km_per_mol": {"PBEsol": 150}, "bond_Å": {"r²SCAN+rVV10": 1.095, "rev-vdW-DF2": 1.104, "PBEsol": 1.106}, "force_constant_eV_per_Å2": 29.0}, {"assignment": "symmetric C–H stretch of CH₃ on O", "at": "C102 C107 C112", "modes": 3, "harmonic_per_cm": {"r²SCAN+rVV10": 2982, "rev-vdW-DF2": 2903, "PBEsol": 2907}, "range_per_cm": [2978, 2985], "with_anharmonicity_per_cm": 2849, "harmonic_with_D_per_cm": 2134, "normal_intensity_km_per_mol": {"r²SCAN+rVV10": 120, "rev-vdW-DF2": 110, "PBEsol": 110}, "in_plane_intensity_km_per_mol": {"PBEsol": 150}, "bond_Å": {"r²SCAN+rVV10": 1.096, "rev-vdW-DF2": 1.104, "PBEsol": 1.107}, "force_constant_eV_per_Å2": 28.9}, {"assignment": "antisymmetric deformation of CH₃ on O", "at": "C102 C107 C112", "modes": 6, "harmonic_per_cm": {"r²SCAN+rVV10": 1488, "rev-vdW-DF2": 1440, "PBEsol": 1420}, "range_per_cm": [1484, 1494], "harmonic_with_D_per_cm": 1072, "normal_intensity_km_per_mol": {"r²SCAN+rVV10": 4.4, "rev-vdW-DF2": 3.7, "PBEsol": 4.6}, "in_plane_intensity_km_per_mol": {"PBEsol": 29}}, {"assignment": "umbrella of CH₃ on O", "at": "C102 C107 C112", "modes": 3, "harmonic_per_cm": {"r²SCAN+rVV10": 1467, "rev-vdW-DF2": 1425, "PBEsol": 1403}, "range_per_cm": [1465, 1469], "harmonic_with_D_per_cm": 1102, "normal_intensity_km_per_mol": {"r²SCAN+rVV10": 1.2, "rev-vdW-DF2": 1.3, "PBEsol": 0.2}, "in_plane_intensity_km_per_mol": {"PBEsol": 4.1}}, {"assignment": "O–C stretch of CH₃ on O", "at": "C107", "share_percent": 49, "mixed_with": "bend of OH on Si (20%)", "modes": 1, "harmonic_per_cm": {"r²SCAN+rVV10": 1209, "rev-vdW-DF2": 1178, "PBEsol": 1218}, "harmonic_with_D_per_cm": 1198, "normal_intensity_km_per_mol": {"r²SCAN+rVV10": 30, "rev-vdW-DF2": 27, "PBEsol": 6.5}, "in_plane_intensity_km_per_mol": {"PBEsol": 260}, "bond_Å": {"r²SCAN+rVV10": 1.4, "rev-vdW-DF2": 1.406, "PBEsol": 1.395}, "force_constant_eV_per_Å2": 22.9}, {"assignment": "rock of CH₃ on O", "at": "C102 C107 C112", "share_percent": 78, "mixed_with": "bend of OH on Si (8%)", "modes": 7, "harmonic_per_cm": {"r²SCAN+rVV10": 1187, "rev-vdW-DF2": 1147, "PBEsol": 1149}, "range_per_cm": [1173, 1193], "harmonic_with_D_per_cm": 905}, {"assignment": "O–C stretch of CH₃ on O", "at": "C102", "modes": 1, "harmonic_per_cm": {"r²SCAN+rVV10": 1141, "rev-vdW-DF2": 1113, "PBEsol": 1159}, "harmonic_with_D_per_cm": 1145, "bond_Å": {"r²SCAN+rVV10": 1.404, "rev-vdW-DF2": 1.41, "PBEsol": 1.399}, "force_constant_eV_per_Å2": 22.5}, {"assignment": "O–C stretch of CH₃ on O", "at": "C112", "share_percent": 49, "mixed_with": "Si–O stretch of O on Hf and Si (36%)", "modes": 2, "harmonic_per_cm": {"r²SCAN+rVV10": 1037, "rev-vdW-DF2": 1007, "PBEsol": 1025}, "range_per_cm": [1035, 1048], "harmonic_with_D_per_cm": 1029, "bond_Å": {"r²SCAN+rVV10": 1.427, "rev-vdW-DF2": 1.432, "PBEsol": 1.424}, "force_constant_eV_per_Å2": 20.3}, {"assignment": "Si–O stretch of OH on Si", "at": "O97", "share_percent": 55, "mixed_with": "motion of the slab's own bonds (17%)", "modes": 1, "harmonic_per_cm": {"r²SCAN+rVV10": 960, "rev-vdW-DF2": 932, "PBEsol": 931}, "harmonic_with_D_per_cm": 963, "bond_Å": {"r²SCAN+rVV10": 1.613, "rev-vdW-DF2": 1.623, "PBEsol": 1.623}, "force_constant_eV_per_Å2": 28.3}, {"assignment": "bend of OH on Hf and Si", "at": "O99", "share_percent": 58, "mixed_with": "Si–O stretch of OH on Si (18%)", "modes": 1, "harmonic_per_cm": {"r²SCAN+rVV10": 951, "rev-vdW-DF2": 916, "PBEsol": 884}}, {"assignment": "Si–O stretch of OH on Hf and Si", "at": "O99", "modes": 1, "harmonic_per_cm": {"r²SCAN+rVV10": 865, "rev-vdW-DF2": 833, "PBEsol": 847}, "harmonic_with_D_per_cm": 863, "bond_Å": {"r²SCAN+rVV10": 1.656, "rev-vdW-DF2": 1.67, "PBEsol": 1.663}, "force_constant_eV_per_Å2": 21.6}, {"assignment": "antisymmetric Hf–O stretch of O on C and Hf", "at": "O108", "mixed_with": "O–C stretch of CH₃ on O (17%)", "coupling_percent": 7, "modes": 1, "harmonic_per_cm": {"r²SCAN+rVV10": 500, "rev-vdW-DF2": 488, "PBEsol": 494}, "harmonic_with_D_per_cm": 472, "bond_Å": {"r²SCAN+rVV10": 1.911, "rev-vdW-DF2": 1.918, "PBEsol": 1.911}, "force_constant_eV_per_Å2": 23.9}], "strongest_left_out_for_their_coupling": ["torsion of OH on Si", "Hf–O stretch of O on C and Hf", "bend of OH on Hf and Si", "Hf–O stretch of O on Hf and Si", "Hf–O stretch of OH on Hf and Si"], "agreement": "rev-vdW-DF2's wavenumbers lie a mean 3.1% below r²SCAN+rVV10's, and it agrees on the order of 15 of 15 pairs of bands 20 to 200 cm⁻¹ apart. PBEsol's wavenumbers lie a mean 3.1% below r²SCAN+rVV10's, and it agrees on the order of 14 of 15 pairs of bands 20 to 200 cm⁻¹ apart.", "positions_Å": "Si72 8.19 6.52 13.51; Si74 7.43 1.85 13.57; Si79 11.17 6.60 13.53; O96 8.24 5.25 14.48; O97 7.53 2.86 14.83; H98 7.41 3.80 14.56; O99 11.06 5.23 14.46; H100 11.83 4.66 14.60; Hf101 9.38 4.60 16.04; C102 9.94 6.93 18.08; O103 10.12 6.13 16.94; H104 10.89 7.08 18.58; H105 9.55 7.92 17.78; H106 9.23 6.47 18.78; C107 7.10 3.44 18.07; O108 8.15 4.07 17.39; H109 7.49 2.88 18.92; H110 6.58 2.75 17.39; H111 6.39 4.19 18.43; C112 11.03 2.45 17.32; O113 10.70 3.07 16.07; H114 10.31 1.65 17.55; H115 12.03 2.01 17.25; H116 11.02 3.17 18.14"}, "after_the_step": {"moving_atoms": "HfSi₃C₂H₇O₅", "modes_given": "24 of 54", "bands": [{"assignment": "O–H stretch of weakly hydrogen-bonded OH on Hf and Si", "at": "O99", "modes": 1, "harmonic_per_cm": {"r²SCAN+rVV10": 3715, "rev-vdW-DF2": 3589, "PBEsol": 3553}, "with_anharmonicity_per_cm": 3520, "harmonic_with_D_per_cm": 2704, "bond_Å": {"r²SCAN+rVV10": 0.967, "rev-vdW-DF2": 0.978, "PBEsol": 0.98}, "force_constant_eV_per_Å2": 46.8, "hydrogen_bond": "2.24 Å from H to C"}, {"assignment": "antisymmetric C–H stretch of CH₃ on O", "at": "C107 C112", "modes": 3, "harmonic_per_cm": {"r²SCAN+rVV10": 3070, "rev-vdW-DF2": 2983, "PBEsol": 2994}, "range_per_cm": [3062, 3074], "with_anharmonicity_per_cm": 2938, "harmonic_with_D_per_cm": 2276, "normal_intensity_km_per_mol": {"r²SCAN+rVV10": 18, "rev-vdW-DF2": 17, "PBEsol": 9.2}, "in_plane_intensity_km_per_mol": {"PBEsol": 49}, "bond_Å": {"r²SCAN+rVV10": 1.094, "rev-vdW-DF2": 1.103, "PBEsol": 1.106}, "force_constant_eV_per_Å2": 29.4}, {"assignment": "antisymmetric C–H stretch of CH₃ on O", "at": "C112", "modes": 1, "harmonic_per_cm": {"r²SCAN+rVV10": 3002, "rev-vdW-DF2": 2916, "PBEsol": 2941}, "with_anharmonicity_per_cm": 2870, "harmonic_with_D_per_cm": 2226, "normal_intensity_km_per_mol": {"r²SCAN+rVV10": 24, "rev-vdW-DF2": 0.6, "PBEsol": 24}, "in_plane_intensity_km_per_mol": {"PBEsol": 13}, "bond_Å": {"r²SCAN+rVV10": 1.1, "rev-vdW-DF2": 1.109, "PBEsol": 1.111}, "force_constant_eV_per_Å2": 27.8}, {"assignment": "symmetric C–H stretch of CH₃ on O", "at": "C107", "modes": 1, "harmonic_per_cm": {"r²SCAN+rVV10": 2995, "rev-vdW-DF2": 2917, "PBEsol": 2921}, "with_anharmonicity_per_cm": 2863, "harmonic_with_D_per_cm": 2143, "normal_intensity_km_per_mol": {"r²SCAN+rVV10": 44, "rev-vdW-DF2": 61, "PBEsol": 49}, "in_plane_intensity_km_per_mol": {"PBEsol": 33}, "bond_Å": {"r²SCAN+rVV10": 1.094, "rev-vdW-DF2": 1.103, "PBEsol": 1.105}, "force_constant_eV_per_Å2": 29.4}, {"assignment": "symmetric C–H stretch of CH₃ on O", "at": "C112", "modes": 1, "harmonic_per_cm": {"r²SCAN+rVV10": 2937, "rev-vdW-DF2": 2857, "PBEsol": 2825}, "with_anharmonicity_per_cm": 2806, "harmonic_with_D_per_cm": 2108, "normal_intensity_km_per_mol": {"r²SCAN+rVV10": 1.5, "rev-vdW-DF2": 1.3, "PBEsol": 7.1}, "in_plane_intensity_km_per_mol": {"PBEsol": 92}, "bond_Å": {"r²SCAN+rVV10": 1.101, "rev-vdW-DF2": 1.11, "PBEsol": 1.114}, "force_constant_eV_per_Å2": 27.7}, {"assignment": "antisymmetric deformation of CH₃ on O", "at": "C107 C112", "modes": 4, "harmonic_per_cm": {"r²SCAN+rVV10": 1491, "rev-vdW-DF2": 1444, "PBEsol": 1424}, "range_per_cm": [1485, 1503], "by_field_per_cm": {"normal": 1494, "in_plane": 1489}, "harmonic_with_D_per_cm": 1075, "normal_intensity_km_per_mol": {"r²SCAN+rVV10": 9.9, "rev-vdW-DF2": 9.6, "PBEsol": 9.1}, "in_plane_intensity_km_per_mol": {"PBEsol": 15}}, {"assignment": "umbrella of CH₃ on O", "at": "C107 C112", "modes": 2, "harmonic_per_cm": {"r²SCAN+rVV10": 1471, "rev-vdW-DF2": 1426, "PBEsol": 1407}, "range_per_cm": [1468, 1474], "harmonic_with_D_per_cm": 1095, "normal_intensity_km_per_mol": {"r²SCAN+rVV10": 1.6, "rev-vdW-DF2": 2.1, "PBEsol": 1.5}, "in_plane_intensity_km_per_mol": {"PBEsol": 7.8}}, {"assignment": "rock of CH₃ on O", "at": "C107 C112", "share_percent": 72, "mixed_with": "O–C stretch of CH₃ on O (14%)", "modes": 5, "harmonic_per_cm": {"r²SCAN+rVV10": 1183, "rev-vdW-DF2": 1145, "PBEsol": 1153}, "range_per_cm": [1168, 1195]}, {"assignment": "O–C stretch of CH₃ on O", "at": "C107 C112", "share_percent": 53, "mixed_with": "Si–O stretch of O on Hf and Si (26%)", "modes": 2, "harmonic_per_cm": {"r²SCAN+rVV10": 1107, "rev-vdW-DF2": 1074, "PBEsol": 1088}, "range_per_cm": [1095, 1129], "by_field_per_cm": {"normal": 1118, "in_plane": 1099}, "harmonic_with_D_per_cm": 1121, "bond_Å": {"r²SCAN+rVV10": 1.407, "rev-vdW-DF2": 1.414, "PBEsol": 1.404}, "force_constant_eV_per_Å2": 22.0}, {"assignment": "bend of OH on Hf and Si", "at": "O99", "modes": 1, "harmonic_per_cm": {"r²SCAN+rVV10": 1071, "rev-vdW-DF2": 1049, "PBEsol": 1025}}, {"assignment": "Si–O stretch of O on Hf and Si", "at": "O97", "modes": 1, "harmonic_per_cm": {"r²SCAN+rVV10": 1035, "rev-vdW-DF2": 1001, "PBEsol": 1009}, "harmonic_with_D_per_cm": 1037, "bond_Å": {"r²SCAN+rVV10": 1.592, "rev-vdW-DF2": 1.604, "PBEsol": 1.603}, "force_constant_eV_per_Å2": 29.6}, {"assignment": "Si–O stretch of OH on Hf and Si", "at": "O99", "modes": 1, "harmonic_per_cm": {"r²SCAN+rVV10": 829, "rev-vdW-DF2": 796, "PBEsol": 804}, "harmonic_with_D_per_cm": 814, "bond_Å": {"r²SCAN+rVV10": 1.677, "rev-vdW-DF2": 1.692, "PBEsol": 1.687}, "force_constant_eV_per_Å2": 18.8}, {"assignment": "Hf–O stretch of O on C and Hf", "at": "O108", "share_percent": 79, "mixed_with": "O–C stretch of CH₃ on O (20%)", "modes": 1, "harmonic_per_cm": {"r²SCAN+rVV10": 536, "rev-vdW-DF2": 522, "PBEsol": 523}, "harmonic_with_D_per_cm": 509, "bond_Å": {"r²SCAN+rVV10": 1.898, "rev-vdW-DF2": 1.908, "PBEsol": 1.894}, "force_constant_eV_per_Å2": 26.9}], "strongest_left_out_for_their_coupling": ["symmetric Hf–O stretch of O on Hf and Si", "Hf–O stretch of O on C and Hf", "skeletal bend at Hf on five O", "antisymmetric Hf–O stretch of O on Hf and Si", "Hf–O stretch of OH on Hf and Si", "bend of OH on Hf and Si"], "agreement": "rev-vdW-DF2's wavenumbers lie a mean 3.0% below r²SCAN+rVV10's, and it agrees on the order of 12 of 12 pairs of bands 20 to 200 cm⁻¹ apart. PBEsol's wavenumbers lie a mean 3.1% below r²SCAN+rVV10's, and it agrees on the order of 12 of 12 pairs of bands 20 to 200 cm⁻¹ apart.", "positions_Å": "Si72 8.19 6.56 13.45; Si74 7.60 1.71 13.61; Si79 11.13 6.72 13.56; O96 8.33 5.26 14.35; O97 8.11 2.54 14.87; O99 11.02 5.47 14.68; H100 11.87 5.09 14.93; Hf101 9.31 4.00 15.46; C107 8.02 5.13 18.17; O108 8.87 4.51 17.24; H109 7.34 4.38 18.61; H110 7.42 5.91 17.69; H111 8.61 5.57 18.97; C112 12.41 3.11 15.83; O113 11.02 2.97 15.66; H114 12.84 2.19 16.24; H115 12.92 3.29 14.87; H116 12.64 3.93 16.53"}, "difference_spectrum": {"about": "r²SCAN+rVV10's harmonic spectrum of the moving groups alone, after the step less before, for a field along the normal, with Gaussian lines 20 cm⁻¹ wide at half height. These are its largest peaks above 1000 cm⁻¹ that come from the bands given, each as the km/mol of one line of the same height. A band that only shifts makes a loss beside a gain, though one of the two can be too low or too weak to be listed. Gases aren't included. Nor are any groups that were held, whose intensities can change by as much or more, as an adsorbate screens or turns them.", "peaks": [{"per_cm": 3771, "mostly": "O–H stretch of OH on Hf and Si"}, {"per_cm": 3715, "mostly": "O–H stretch of weakly hydrogen-bonded OH on Hf and Si"}, {"per_cm": 3076, "gain": 9.6, "mostly": "antisymmetric C–H stretch of CH₃ on O"}, {"per_cm": 3057, "loss": 19, "mostly": "antisymmetric C–H stretch of CH₃ on O"}, {"per_cm": 3001, "gain": 45, "mostly": "symmetric C–H stretch of CH₃ on O"}, {"per_cm": 2980, "loss": 94, "mostly": "symmetric C–H stretch of CH₃ on O"}, {"per_cm": 1502, "gain": 4.4, "mostly": "antisymmetric deformation of CH₃ on O"}, {"per_cm": 1189, "mostly": "rock of CH₃ on O"}, {"per_cm": 1151, "mostly": "O–C stretch of CH₃ on O"}, {"per_cm": 1128, "mostly": "O–C stretch of CH₃ on O"}, {"per_cm": 1095, "mostly": "O–C stretch of CH₃ on O"}, {"per_cm": 1037, "mostly": "O–C stretch of CH₃ on O"}], "held_groups": "By PBEsol's forces in fields of ±0.1 V/Å, and with each bond as a local mode, the held bonds' stretches' summed normal intensity goes from 573 to 317 km/mol for 3 O–H."}, "run_times": ["r²SCAN+rVV10 relaxation in VASP, after a rough warm-up in PBEsol, 2 runs (110 to 116 atoms): 1,497 to 1,993 s each on 32 vCPUs (AMD EPYC).", "r²SCAN+rVV10 force constants and dipole derivatives by finite differences in VASP, after a rough warm-up in PBEsol, 18 runs (110 to 116 atoms): 1,037 to 6,305 s each on 32 vCPUs (AMD EPYC, Intel Xeon).", "rev-vdW-DF2 relaxation in VASP, after a rough warm-up in PBEsol, 2 runs (110 to 116 atoms): 2,133 to 2,211 s each on 16 vCPUs (AMD EPYC).", "rev-vdW-DF2 force constants and dipole derivatives by finite differences in VASP, after a rough warm-up in PBEsol, 12 runs (110 to 116 atoms): 1,217 to 7,306 s each on 16 vCPUs (AMD EPYC, Intel Xeon).", "PBEsol relaxation in VASP, after a rough warm-up in PBEsol, 2 runs (110 to 116 atoms): 1,171 to 1,587 s each on 16 vCPUs (AMD EPYC).", "PBEsol force constants and dipole derivatives by finite differences in VASP, after a rough warm-up in PBEsol, 12 runs (110 to 116 atoms): 587 to 3,165 s each on 16 vCPUs (AMD EPYC, Intel Xeon).", "PBEsol Born charges by perturbation theory in VASP, after a rough warm-up in PBEsol, 2 runs (110 to 116 atoms): 3,701 to 4,913 s each on 16 vCPUs (AMD EPYC).", "PBEsol forces in two fields along the normal in VASP, after a rough warm-up in PBEsol, 2 runs (110 to 116 atoms): 383 to 417 s each on 16 vCPUs (AMD EPYC)."]}